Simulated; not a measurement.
{"formula": "K2NiTiSe4", "space_group": "C2/c", "property": "magnetic ground state among collinear orders", "method": {"name": "r²SCAN+rVV10", "program": "dft", "known_error": "On insulators without a U in our tests, it told rightly whether a magnet has a net moment or is an antiferromagnet in 124 of 135, missed measured ordered moments by 0.4 μB on average, and gave an order to 9 of 22 that really have none. Its competing phases and elements may have used any of our builds. Put on one zero, their energies agreed within 0.13 meV per atom in nine of ten, but about one magnetic run in fifty ended in another state."}, "notes": ["The moments are spins alone, and a site's is that within a sphere whose radius is about 0.4 of its atom's shortest bond.", "A label such as Se2 counts that element's sites, in the structure's order.", "r²SCAN's large moments can open a gap in a chalcogenide or pnictide of Fe, Co or Ni that is really a metal, as FeSe is, though a real gap may also be over twice as wide."], "caution": "Some of these results are doubtful; see the notes after them.", "values": {"magnetic_order": "antiferromagnetic", "kind_of_order_is_decided_in_this_method": true, "net_moment_μB_per_formula_unit": 0.0, "site_moments_μB": {"Ni": [1.28, -1.28], "Se2": [0.07, -0.07], "Se1": [0.07, -0.07]}, "list_of_orders_from_another_structure_or_filling": [{"order": "the ground state's order (spins opposed in all of the Ni–Ni pairs at 5.77 Å, 1/4 at 6.93 Å and half at 7.19 Å)", "energy_meV_per_magnetic_atom": -28}, {"order": "spins opposed in all of the Ni–Ni pairs at 5.77 Å, 3/4 at 6.93 Å and half at 7.19 Å", "energy_meV_per_magnetic_atom": -24}, {"order": "spins opposed in none of the Ni–Ni pairs at 5.77 Å, half at 6.93 Å and all at 7.19 Å", "energy_meV_per_magnetic_atom": -14.1}, {"order": "spins opposed in none of the Ni–Ni pairs at 5.77 Å, half at 6.93 Å and none at 7.19 Å", "energy_meV_per_magnetic_atom": -11.6}, {"order": "parallel spins", "energy_meV_per_magnetic_atom": 0}]}, "structure": {"cell": {"a": 5.774, "b": 23.726, "c": 7.18, "beta": 113.2}, "sites": [["K", "4e", 0, 0.0535, 0.25], ["K", "4e", 0, 0.6945, 0.25], ["Ni", "4e", 0, 0.3694, 0.25], ["Ti", "4e", 0, 0.8753, 0.25], ["Se", "8f", 0.1389, 0.1813, 0.5409], ["Se", "8f", 0.1439, 0.43, 0.0508]], "relaxed_in": "r²SCAN+rVV10", "starting_structure": "a calculated one from the Alexandria database"}, "ground_state": {"method": "r²SCAN+rVV10", "program": "dft", "energy_above_hull_meV_per_atom": 38}, "notes_on_the_results": {"notes": ["By their coarse meshes of k-points, the list's energies can be several meV off.", "The runs in the list of orders had another structure, spin state or filling of the orbitals than the ground state, so their energies don't measure the coupling of its spins.", "The crystal's relaxation began in space group Fddd with 16 atoms in the primitive cell, and didn't keep that symmetry.", "Spins are opposed in all of the Ni–Ni pairs at 5.77 Å and in half at 6.72 Å. The spins form (1 −1 0) layers 1.4 to 3.8 Å apart, two up and two down.", "This is the lowest state found from seven collinear starts. The list's distances and energies, per Ni, are from rougher runs with fewer k-points, on the structure to which parallel spins first relaxed. With the two compared states relaxed and with the full k-points, this state lies 9.8 meV per Ni below parallel spins. The list leaves out further states, from +1.5 up.", "Parallel spins gain 37 meV per Ni by a distortion that changes the crystal's symmetry, to which an opposed order led, and the comparison allows for that."]}}